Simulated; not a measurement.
{"formula": "Sr2MgSbO6", "space_group": "R-3", "property": "optical response and colour of a metal", "method": {"name": "r²SCAN", "program": "dft", "known_error": "In our tests on 21 metals, its reflectance near 633 nm missed the measured one by 4 percentage points in the median, but by 19 to 28 in copper, TiN and AuAl₂, and in an earlier test by 38 in VN."}, "notes": ["The spectrum is that of independent particles, without local fields or spin–orbit coupling. The free electrons' damping isn't calculated, but taken as 0.1 eV. The transitions between bands are smeared by 0.1 eV, and their lifetimes, which would smooth peaks and dips, are left out.", "A reflectance is a flat surface's at normal incidence, and the colour is that of its mirror reflection in daylight. They and ε are means over polarisations. The film is free-standing and has that mean ε, and the sunlight is AM1.5G. The sphere is far smaller than the wavelength, and a value for a range is a mean over photon energy. The dip is the lowest clear local minimum from 390 to 750 nm, and its place is only rough.", "These are the figures of the magnetic order that is given, and can change much with that order. The plasma energy and colour can be far off if the moments are false.", "The lowest plasmon is taken as the first energy at which ε₁ rises through zero with an ε₂ under 2, or under 5 if that zero is sharp. The strongest peak of energy loss can lie far higher.", "The remaining notes are on the crystal's structure and ground state.", "r²SCAN can give a metal moments that are too large, or that the real one lacks, and can choose the wrong order."], "caution": "The crystal's structure or ground state is in some doubt; see the notes after the results.", "structure": {"cell": {"a": 5.663, "c": 13.779}, "sites": [["Sr", "6c", 0, 0, 0.2499], ["Mg", "3a", 0, 0, 0], ["Sb", "3b", 0, 0, 0.5], ["O", "18f", 0.0071, 0.4711, 0.2485]], "relaxed_in": "r²SCAN", "starting_structure": "a calculated one from the Alexandria database"}, "values": {"unscreened_plasma_energy_of_free_electrons_eV": 1.7, "least_unscreened_plasma_energy_over_polarisations_eV": 1.62, "polarisation_of_plasmon_and_onset": "along c", "lowest_plasmon_eV": 1.62, "interband_onset_eV": null, "width_of_clear_window_above_plasmon_eV": 4.79, "reflectance_percent": {"450 nm": 5, "550 nm": 3, "633 nm": 1, "650 nm": 1}, "permittivity_at_633_nm": {"ε1": 1.4, "ε2": 0.25}, "dip_in_reflectance": {"wavelength_nm": 650, "reflectance_percent": 1}, "interband_ε2": {"0.5 eV": 8.5, "0.75 eV": 4.0, "1 eV": 2.0, "1.25 eV": 1.5, "1.5 eV": 1.2, "2 eV": 0.16, "3 eV": 0.03, "5 eV": 0.12}, "colour_CIELAB": {"L*": 20, "a*": -5, "b*": -14, "C*": 14}, "sunlight_absorbed_by_an_opaque_piece_percent": 82, "daylight_through_a_10_nm_film_percent": 98, "width_of_hyperbolic_range_eV": 0.0, "absorption_of_a_small_sphere_in_water_um2_per_um3": {"400 to 700 nm": 1.1, "700 to 1350 nm": 18}, "mean_interband_ε2_from_800_to_2500_nm": 3.0}, "ground_state": {"method": "r²SCAN", "program": "dft", "energy_above_hull_meV_per_atom": 36, "magnetic_order": "ferromagnetic"}, "notes_on_the_results": {"notes": ["The free electrons' plasma energy is 1.70 eV (1.6 across c and 1.8 along c). The plasmon is given for light polarised along c, where the crystal conducts best. With the transitions between bands, the lowest plasmon lies at 1.62 eV, where that polarisation's ε₁ rises through zero and ε₂, with the free electrons' part, is 0.68. By axis, the lowest plasmons are: 1.22 eV across c and 1.62 eV along c.", "For light polarised along c, the ε₂ of the transitions between bands is already over 1 at 0.3 eV, the lowest energy that is looked at, so no onset is given. But it falls under 1 higher up. Counting only energies below 5 eV, it stays there longest from 1.55 eV, and that stretch ends at 6.40 eV. It stays under 1 from the plasmon up to 6.40 eV, which is a clear window of 4.79 eV.", "Between 0.5 and 5 eV, a small sphere of it in water absorbs with its most prominent peak at 0.97 eV, where its cross-section for each volume is 35 μm² per μm³ and ε is −3.2 + 2.5i for the polarisation that absorbs most. The sphere's plasmon needs ε₁ near −3.5 and a small ε₂.", "From 1.22 eV to 1.61 eV, ε₁ is negative for one polarisation and positive for another. But to count as hyperbolic it has to be larger in size than ε₂ in both, and no such range is 0.05 eV wide. Within that stretch it comes nearest at 1.56 eV, where ε is 0.33 + 0.86i across c and −0.32 + 0.96i along c.", "The remaining notes are on the crystal's structure and ground state.", "The crystal's relaxation began in space group P-1 with 10 atoms in the primitive cell, and ended within 0.03 Å of the higher symmetry of space group R-3.", "The crystal's carriers and moments are those of holes in its anions' p bands. A functional without exact exchange spreads such holes too far, and so can a hybrid on the same symmetric structure. A real crystal would probably trap them, on single anions or in bonds between two, and not be a magnetic metal."]}, "run_times": {"this_property": ["r²SCAN single point with independent-particle optics (10 atoms, 9×9×9 k-mesh, 92 bands, k·p interpolation between the k-points, spin-polarised): 90 s on 16 vCPUs (AMD EPYC)."]}}